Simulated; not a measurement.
{"formula": "MnAlO3", "space_group": "P-1", "property": "magnetic ground state among collinear orders", "method": {"name": "r²SCAN+U (U = 1.7 eV on Mn)", "program": "dft", "known_error": "On oxides and halides with a U in our tests, it told rightly whether a magnet has a net moment or is an antiferromagnet in 158 of 184, missed measured ordered moments by 0.3 μB on average, and gave an order to 10 of 11 that really have none. Its competing phases and elements may have used one too. Put on one zero, their energies agreed within 0.13 meV per atom in nine of ten, but about one magnetic run in fifty ended in another state."}, "notes": ["The moments are spins alone, and a site's is that within a sphere whose radius is about 0.4 of its atom's shortest bond.", "A label such as O2 counts that element's sites, in the structure's order.", "In our tests on oxides, the gap in r²SCAN with a U missed measured ones by 0.5 eV on average, and was about as often too wide as too narrow."], "caution": "Some of these results are doubtful; see the notes after them.", "structure": {"cell": {"a": 4.793, "b": 4.921, "c": 5.175, "alpha": 63.66, "beta": 88.92, "gamma": 62.39}, "sites": [["Mn", "2i", 0.1436, 0.216, 0.4415], ["Al", "2i", 0.351, 0.8001, 0.0444], ["O", "2i", 0.0528, 0.9972, 0.2458], ["O", "2i", 0.2856, 0.2655, 0.7592], ["O", "2i", 0.4141, 0.3517, 0.2182]], "relaxed_in": "r²SCAN+U (U = 1.7 eV on Mn)", "starting_structure": "a calculated one from the Materials Project"}, "values": {"magnetic_order": "antiferromagnetic", "kind_of_order_is_decided_in_this_method": true, "net_moment_μB_per_formula_unit": 0.0, "site_moments_μB": {"Mn": [3.28, -3.28], "O2": [0.06, -0.06], "O3": [0.03, -0.03]}, "list_of_orders": [{"order": "the ground state's order (spins opposed in all of the Mn–Mn pairs at 2.86 Å, all at 2.88 Å, all at 2.95 Å and all at 3.97 Å)", "energy_meV_per_magnetic_atom": -38}, {"order": "spins opposed in all of the Mn–Mn pairs at 2.86 Å, all at 2.88 Å, all at 2.95 Å and none at 3.97 Å", "energy_meV_per_magnetic_atom": -37}, {"order": "spins opposed in all of the Mn–Mn pairs at 2.86 Å, all at 2.88 Å, none at 2.95 Å and none at 3.97 Å", "energy_meV_per_magnetic_atom": -31}, {"order": "spins opposed in all of the Mn–Mn pairs at 2.86 Å, all at 2.88 Å, none at 2.95 Å and all at 3.97 Å", "energy_meV_per_magnetic_atom": -30}, {"order": "parallel spins", "energy_meV_per_magnetic_atom": 0}]}, "ground_state": {"method": "r²SCAN+U", "program": "dft", "energy_above_hull_meV_per_atom": 45}, "notes_on_the_results": {"notes": ["By their coarse meshes of k-points, the list's energies can be several meV off.", "Spins are opposed in all of the Mn–Mn pairs at 2.82 Å and in all at 2.88 Å. The spins form alternating (010) layers, 1.6 to 2.2 Å apart.", "This is the lowest state found from 16 collinear starts. The list's distances and energies, per Mn, are from rougher runs with fewer k-points, on the structure relaxed from parallel spins. With the two compared states relaxed and with the full k-points, this state lies 40 meV per Mn below parallel spins. The list leaves out further states, from −28 up.", "The electrons with a U may settle in several states, and this is the lowest that a search found in this cell."]}}